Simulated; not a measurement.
{"formula": "GaAl14Ge", "space_group": "Amm2", "property": "optical response and colour of a metal", "method": {"name": "r²SCAN", "program": "dft", "known_error": "In our tests on 21 metals, its reflectance near 633 nm missed the measured one by 4 percentage points in the median, but by 19 to 28 in copper, TiN and AuAl₂, and in an earlier test by 38 in VN."}, "notes": ["The spectrum is that of independent particles, without local fields or spin–orbit coupling. The free electrons' damping isn't calculated, but taken as 0.1 eV. The transitions between bands are smeared by 0.1 eV, and their lifetimes, which would smooth peaks and dips, are left out.", "A reflectance is a flat surface's at normal incidence, and the colour is that of its mirror reflection in daylight. They and ε are means over polarisations. The film is free-standing and has that mean ε, and the sunlight is AM1.5G. The sphere is far smaller than the wavelength, and a value for a range is a mean over photon energy.", "The lowest plasmon is taken as the first energy at which ε₁ rises through zero with an ε₂ under 2, or under 5 if that zero is sharp. The strongest peak of energy loss can lie far higher. Over 8 eV ε₁ often grazes zero, so the plasmon can be many eV wide, and another zero could have counted. Its energy hasn't been tested against measurement."], "structure": {"cell": {"a": 9.311, "b": 5.683, "c": 9.758}, "sites": [["Ga", "2a", 0, 0, 0], ["Al", "2b", 0.5, 0, 0.1664], ["Al", "2b", 0.5, 0, 0.6664], ["Al", "4c", 0.25, 0, 0.8325], ["Al", "4c", 0.2507, 0, 0.3324], ["Al", "4d", 0, 0.2488, 0.2498], ["Al", "4e", 0.5, 0.2498, 0.9158], ["Al", "8f", 0.2526, 0.2494, 0.0832], ["Ge", "2a", 0, 0, 0.5029]], "relaxed_in": "r²SCAN", "starting_structure": "a calculated one from the Alexandria database"}, "values": {"unscreened_plasma_energy_of_free_electrons_eV": 9.32, "least_unscreened_plasma_energy_over_polarisations_eV": 9.08, "polarisation_of_plasmon_and_onset": "none, as they are those of the mean ε", "lowest_plasmon_eV": 15.91, "interband_onset_eV": null, "reflectance_percent": {"450 nm": 92, "550 nm": 92, "633 nm": 92, "650 nm": 92}, "permittivity_at_633_nm": {"ε1": -62, "ε2": 23}, "interband_ε2": {"0.5 eV": 277, "0.75 eV": 162, "1 eV": 98, "1.25 eV": 71, "1.5 eV": 47, "2 eV": 20, "3 eV": 5.9, "5 eV": 1.2}, "plasmonic_quality_−ε1/ε2_at_633_nm": 2.7, "colour_CIELAB": {"L*": 97, "a*": 0, "b*": 0, "C*": 0}, "sunlight_absorbed_by_an_opaque_piece_percent": 8, "daylight_through_a_10_nm_film_percent": 7, "width_of_hyperbolic_range_eV": 0.0, "absorption_of_a_small_sphere_in_water_um2_per_um3": {"400 to 700 nm": 2.0, "700 to 1350 nm": 0.6}, "mean_interband_ε2_from_800_to_2500_nm": 117}, "ground_state": {"method": "r²SCAN", "program": "dft", "energy_above_hull_meV_per_atom": 65, "magnetic_order": "none"}, "notes_on_the_results": {"notes": ["The free electrons' plasma energy is 9.32 eV (9.7 along a, 9.2 along b and 9.1 along c). With the transitions between bands, the lowest plasmon lies at 15.91 eV, where the mean ε₁ rises through zero and ε₂, with the free electrons' part, is 0.06.", "The mean ε₂ of the transitions between bands is already over 1 at 0.3 eV, the lowest energy that is looked at, so no onset is given. A clear window, in which it stays under 1 just above the plasmon, is looked for only where the plasmon lies under 5 eV.", "The absorption of a small sphere of it in water has no strong, clear peak between 0.5 and 5 eV, but rises to 18 μm² per μm³ by 5 eV. The sphere's plasmon needs ε₁ near −3.5 and a small ε₂."]}, "run_times": {"this_property": ["r²SCAN single point with independent-particle optics (16 atoms, 256 k-points, 118 bands, k·p interpolation between the k-points): 75 s on 16 vCPUs (AMD EPYC)."]}}